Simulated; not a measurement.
{"series": "Li in place of Zn at the dislocations of ZnO", "what_changes": "the dislocation", "about": "These values are gathered from the members' own records, and the series may have further members that aren't given here. A pair of members is compared in the methods that have both. The methods disagree on it if two put it in opposite orders, each by more than any stated margin, and it's otherwise too close to tell if one is within that margin. Signs are counted likewise. A percentage is null where the mean size is within the margin. Agreement between methods doesn't show that they're right.", "quantities": [{"quantity": "the binding energy at the best place found, with the Fermi level at mid-gap unless a note says otherwise, in eV (positive for attraction)", "methods_and_checks": ["Plane-wave PAW DFT, on periodic arrays of dislocations 1 to 4 nm apart. r²SCAN relaxed the structures, and the other methods are single points. This kind of calculation missed its small check against measurements. In Si, r²SCAN binds neutral O 44% and neutral B 90% more strongly than measured, and neutral Au 53% more weakly, though measurements average over sites. A weaker check of sites, mostly against images of nitride alloys, passed with 9 of 10: in eight cases in GaN, AlN and diamond (four from one experiment) r²SCAN puts the solute on the observed side of the core, as its size alone would, and in GaN it picks the dislocation that gathers more Al, but not the one that gathers more Mg. Binding energies in other hosts, and the charge levels, are unchecked."], "members": [{"member": "perfect basal screw dislocation (shuffle set)", "note": "Its charge is −1 at the core and −1 in the perfect crystal.", "r²SCAN": 0.23, "HSE06": 0.28, "dielectric-dependent r²SCAN hybrid": 0.31}, {"member": "threading edge (a-type) dislocation (8 ring)", "note": "Its charge is −1 at the core and −1 in the perfect crystal.", "r²SCAN": 0.52, "HSE06": 0.61, "dielectric-dependent r²SCAN hybrid": 0.64}, {"member": "threading screw (c-type) dislocation", "note": "Its charge is +1 at the core and −1 in the perfect crystal.", "r²SCAN": 0.24, "HSE06": 1.06, "dielectric-dependent r²SCAN hybrid": 0.89}, {"member": "threading mixed (a+c) dislocation", "note": "Its charge is −1 at the core and −1 in the perfect crystal. Its record lists doubts.", "r²SCAN": 0.6, "HSE06": 0.68, "dielectric-dependent r²SCAN hybrid": 0.72}], "agreement": {"margin": 0.03, "all methods": {"on_each_member's_sign": {"agree": 4, "disagree": 0}, "on_each_pair's_order": {"agree": 3, "disagree": 2, "too_close_to_tell": 1}}, "HSE06 against r²SCAN": {"on_each_member's_sign": {"agree": 4, "disagree": 0}, "on_each_pair's_order": {"agree": 3, "disagree": 2, "too_close_to_tell": 1}, "mean_difference": 0.26, "mean_absolute_difference_as_percent_of_the_mean_size": 65.4, "mean_absolute_difference_in_changes_between_members_as_percent_of_their_mean_size": 166.9}, "dielectric-dependent r²SCAN hybrid against r²SCAN": {"on_each_member's_sign": {"agree": 4, "disagree": 0}, "on_each_pair's_order": {"agree": 3, "disagree": 2, "too_close_to_tell": 1}, "mean_difference": 0.242, "mean_absolute_difference_as_percent_of_the_mean_size": 61.0, "mean_absolute_difference_in_changes_between_members_as_percent_of_their_mean_size": 123.0}}}]}